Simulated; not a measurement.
{"formula": "PdCr6S8", "space_group": "R-3", "property": "effective masses", "method": {"name": "r²SCAN without spin–orbit coupling or phonons, as the bare bands' conductivity masses, averaged over each edge's carriers at 300 K", "program": "The DFT code and BoltzTraP2 26.3.1"}, "notes": ["A carrier's mass is the harmonic mean over directions.", "The distance to the next band is the least at one k-point, among the states within 0.1 eV of the edge.", "The moments are held in their order, which a real crystal may have lost at 300 K. Another order, even of nearly the same energy, can halve or double a heavy mass.", "Coordinates of k are in the reciprocal axes of the conventional cell.", "The remaining notes are on the crystal's structure and ground state.", "r²SCAN can choose the wrong magnetic order, or give one to a crystal that really has none."], "caution": "Some of these results are doubtful; see the notes after them.", "structure": {"cell": {"a": 9.531, "c": 10.254}, "sites": [["Pd", "3a", 0, 0, 0], ["Cr", "18f", 0.0167, 0.1865, 0.3801], ["S", "6c", 0, 0, 0.224], ["S", "18f", 0.0369, 0.4018, 0.2598]], "relaxed_in": "r²SCAN", "starting_structure": "a calculated one from the Alexandria database"}, "values": {"electron_mass_mₑ": 4.3, "electron_masses_by_direction_mₑ": {"in the ab plane": 3.9, "along c": 5.7}, "electron_density_of_states_mass_mₑ": 4.9, "effective_density_of_conduction_states_at_300_K_per_cm3": 2.7e+20, "conduction_bottom_at": "near k = (0, 0, 1.25)", "distance_to_the_next_conduction_band_of_its_spin_eV": 0.0, "hole_mass_mₑ": 1.0, "hole_masses_by_direction_mₑ": {"in the ab plane": 1.5, "along c": 0.61}, "hole_density_of_states_mass_mₑ": 1.0, "effective_density_of_valence_states_at_300_K_per_cm3": 2.5e+19, "valence_top_at": "Γ", "distance_to_the_next_valence_band_of_its_spin_eV": 0.67}, "ground_state": {"method": "r²SCAN", "program": "dft", "energy_above_hull_meV_per_atom": 149, "magnetic_order": "antiferromagnetic"}, "notes_on_the_results": {"notes": ["The gap of these bands, 0.13 eV, is well under HSE06's, 0.55, but HSE06 can overstate the gaps of such compounds, so either may be the nearer.", "The real crystal may be a metal, without these band edges.", "The remaining notes are on the crystal's structure and ground state.", "Calculated moments can open a gap as narrow as this crystal's in one that is really a metal, as r²SCAN's do in TaSe₂, though a real gap may also be wider."], "on_the_method": {"known_error": "We have no test on magnets or on bands as narrow as its electrons', whose masses depend strongly on the functional, and whose real carriers often hop as small polarons."}}, "run_times": {"this_property": ["r²SCAN single point with band energies, 7 runs (15 atoms, 160 k-points, spin-polarised): from 11 s (bands at 1 k-point) to 95 s (bands at 320 k-points) on 16 vCPUs, summing to 5.7 min.", "BoltzTraP2, band interpolation and Boltzmann transport (15 atoms, 8 bands, 482 irreducible k-points): 17 s on 4 vCPUs (AMD EPYC).", "Together these used 93 vCPU-minutes."]}}